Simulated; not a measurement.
{"material": "amorphous C₃₁N₂₈Si₂₄H₁₇ at 2.571 g/cm³", "nominal_atomic_percent": {"C": 31.0, "H": 17.0, "N": 28.0, "Si": 24.0}, "how_its_cells_were_made": "Learned potentials (NEPs) cooled 6 melts of about 113 atoms (starting temperature 4000 K) at 8.8 K/ps, at the stated density. Of several coolings of each, the amorphous one of lowest energy was annealed by the learned potential PET-MAD. The amorphous ones were 6 from NEP89. VASP, in r²SCAN+rVV10 without spin, then relaxed each glass's atoms at 0 K. Springs hindered gas molecules from forming while it was hot. The density is an input. So fast a quench leaves far more dangling bonds than a real film has, and the composition may really crystallise or unmix.", "cell": "Number 1 of 6. One cell's values scatter about the glass's.", "atoms_in_the_cell": {"C": 35, "H": 19, "N": 31, "Si": 27}, "structure": {"method": "A learned potential's quench, last relaxed in r²SCAN+rVV10 by our DFT code.", "cubic_cell_side_angstrom": 10.177, "positions_angstrom": {"C": [[6.44, 0.61, 8.06], [0.11, 9.45, 2.86], [5.92, 2.81, 0.77], [7.18, 5.95, 6.76], [6.56, 1.3, 9.33], [3.68, 6.88, 7.52], [9.91, 5.95, 1.52], [4.29, 2.28, 9.04], [7.71, 1.69, 10.06], [2.92, 7.84, 3.57], [4.27, 7.54, 5.46], [1.49, 1.43, 5.92], [3.42, 10.13, 6.35], [3.53, 4.27, 6.81], [4.23, 7.94, 6.85], [5.44, 10.01, 7.7], [9.0, 1.04, 0.06], [9.71, 5.47, 0.28], [5.48, 2.03, 9.84], [4.18, 6.15, 5.34], [2.81, 0.49, 4.04], [6.8, 4.76, 6.15], [7.29, 2.63, 0.85], [4.41, 9.37, 7.16], [7.32, 7.32, 6.15], [3.77, 5.7, 6.57], [1.21, 4.84, 4.09], [7.6, 4.21, 8.29], [1.92, 1.39, 4.54], [6.58, 3.66, 7.26], [3.34, 9.74, 4.97], [3.71, 8.45, 4.56], [7.38, 5.76, 8.23], [2.47, 0.8, 6.81], [0.2, 9.29, 1.53]], "H": [[6.05, 8.55, 9.53], [9.28, 6.71, 1.98], [4.02, 1.46, 8.41], [1.3, 2.47, 6.22], [2.59, 4.02, 7.3], [1.74, 6.16, 5.87], [7.47, 3.82, 9.3], [1.46, 2.1, 3.9], [1.02, 9.44, 3.45], [9.4, 1.39, 1.02], [6.64, 8.05, 6.6], [3.65, 3.69, 5.89], [3.44, 2.68, 9.6], [2.51, 1.32, 9.81], [0.59, 5.69, 2.12], [6.78, 0.01, 0.53], [7.96, 3.21, 1.48], [2.37, 0.93, 7.87], [4.18, 5.59, 4.42]], "N": [[0.39, 2.63, 2.25], [3.49, 2.36, 2.15], [2.12, 7.25, 2.97], [9.25, 6.76, 4.61], [1.61, 1.01, 10.15], [2.19, 4.18, 0.59], [7.48, 8.69, 3.59], [3.38, 9.58, 1.18], [5.46, 0.42, 2.81], [8.8, 2.08, 6.69], [8.96, 8.17, 9.47], [9.98, 4.74, 6.49], [1.66, 8.5, 9.26], [5.26, 7.91, 9.56], [7.22, 9.43, 1.07], [8.67, 3.97, 4.02], [4.7, 5.01, 9.34], [2.01, 4.33, 3.43], [0.04, 0.12, 7.99], [6.77, 5.89, 3.49], [5.26, 7.78, 2.16], [5.99, 3.18, 3.52], [8.2, 1.26, 3.41], [6.28, 1.19, 5.41], [0.1, 7.57, 7.14], [3.17, 6.82, 0.41], [1.5, 5.7, 8.57], [0.31, 3.11, 8.71], [6.96, 6.19, 0.58], [9.24, 9.6, 5.49], [4.61, 5.06, 1.95]], "Si": [[1.95, 3.14, 1.95], [5.89, 6.27, 9.36], [1.77, 9.54, 0.5], [4.96, 3.38, 2.16], [9.86, 0.71, 6.45], [6.43, 1.5, 3.84], [8.81, 9.41, 0.5], [3.78, 0.64, 2.43], [9.18, 2.62, 3.09], [7.53, 7.16, 4.32], [6.92, 4.38, 4.31], [4.85, 3.8, 8.08], [5.97, 6.2, 2.01], [8.77, 9.83, 3.83], [9.67, 5.13, 4.83], [6.3, 9.12, 2.44], [3.63, 5.2, 0.54], [8.36, 6.51, 9.71], [0.14, 8.64, 8.47], [0.87, 4.5, 9.65], [0.23, 1.41, 9.2], [7.02, 1.81, 6.71], [9.23, 3.54, 7.53], [9.12, 7.92, 5.97], [4.26, 8.11, 0.79], [2.54, 7.04, 9.01], [0.83, 6.01, 7.04]]}}, "density": {"method": "It's an input.", "g_per_cm3": 2.57}, "pressure": {"method": "The static pressure at that density, in r²SCAN+rVV10 by our DFT code.", "known_error": "It was within 1.5 GPa of VASP's in 19 films. It depends on the quench, and isn't a prediction of a deposited film's stress.", "gpa": 2.5}, "thermal_conductivity": {"method": "Calculated by the harmonic theory of Allen and Feldman, in r²SCAN+rVV10 without spin, by our plane-wave PAW DFT code. That relaxed the cell's atoms again at its volume, to 0.003 eV/Å, and found its force constants by perturbation theory, at 500 eV and the k-point (¼, ¼, ¼). They were interpolated to 4×4×4 wavevectors. The long-ranged forces of the Born charges are left out in this cell, where the filled and empty levels at that k-point, which may be a defect's, lie within 0.5 eV, and the levels there are smeared by 0.05 eV. A mode's diffusivity sums its couplings to the others by the heat flux, and we gave that sum's delta function a Gaussian's standard deviation of 2 meV, which is four spacings of the lower half of the modes. The modes have Bose–Einstein statistics, and the structure is frozen at every temperature. Anharmonicity, the long free paths of sound waves, any electrons' heat and a film's interfaces are left out.", "known_error": "It failed its check, and can read far too low. For 17 films of silicon nitride, silicon and carbon at room temperature, it gave a median 0.7 of the measured value, and 0.4 to 1.0 for eight in ten. It told them apart no better than one constant does. Hydrogenated silicon came out at a third of the measured value, and a bulk diamond-like carbon at under a tenth. Three carbon films read 0.8 to 1.5 at room temperature, and 0.4 to 0.9 at 100 K.", "cautions": ["Some of these results are doubtful; see the notes after them."], "at_300_k_w_per_m_k": 1.1, "along_x_y_and_z_at_300_k_w_per_m_k": [1.01, 1.19, 1.1], "by_temperature_w_per_m_k": {"100 K": 0.42, "150 K": 0.669, "200 K": 0.858, "250 K": 0.997, "300 K": 1.1, "400 K": 1.24, "500 K": 1.32, "600 K": 1.37}, "notes_on_the_results": {"cautions": ["In this cell, halving or doubling the Gaussian changes the value at 100 K by 14%."]}}, "run_times": ["r²SCAN+rVV10 relaxation, perturbation theory and Allen–Feldman sums in our DFT code (112 atoms): 477 s on 16 vCPUs (AMD EPYC)."]}